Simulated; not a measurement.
{"formula": "Rb2AcTa2O7", "space_group": "I4/mmm", "property": "plasma frequency and Fermi velocity", "method": {"name": "r²SCAN", "program": "The DFT code and BoltzTraP2 26.3.1", "known_error": "In our tests on 28 metals, its plasma frequencies missed the measured ones by 13% in the median and were mostly too high, most of all in the magnets Fe and FeSn, at 1.7 and 2.6 times the measured."}, "notes": ["BoltzTraP2 interpolated the bands from 273 irreducible k-points. The sums over the Fermi surface are at 300 K, without spin–orbit coupling. The plasma frequency is Drude's, unscreened. All electrons are taken to have one mean free path λ, which isn't calculated. Correlations that make electrons heavier are left out."], "caution": "Some of these results are doubtful; see the notes after them.", "values": {"plasma_frequency_eV": 2.53, "rms_fermi_velocity_1e5_m_per_s": 6.48, "resistivity_times_mean_free_path_1e-16_ohm_m2": 49.8, "lowest_plasma_frequency_eV": 0.06, "highest_plasma_frequency_eV": 3.09, "resistivity_times_mean_free_path_along_best_axis_1e-16_ohm_m2": 33.2, "resistivity_times_mean_free_path_along_worst_axis_1e-16_ohm_m2": null}, "structure": {"cell": {"a": 4.053, "c": 22.516}, "sites": [["Rb", "4e", 0, 0, 0.1922], ["Ac", "2a", 0, 0, 0], ["Ta", "4e", 0, 0, 0.4054], ["O", "2b", 0, 0, 0.5], ["O", "4e", 0, 0, 0.3234], ["O", "8g", 0, 0.5, 0.0822]], "relaxed_in": "r²SCAN", "starting_structure": "a calculated one from the Alexandria database"}, "ground_state": {"method": "r²SCAN", "program": "dft", "energy_above_hull_meV_per_atom": 0, "magnetic_order": "none"}, "notes_on_the_results": {"notes": ["The plasma frequency is 3.09 eV in the ab plane and 0.06 along c, with a root mean square of 2.53. On their own k-mesh, these sums have 0.089 states per eV and atom at the Fermi level.", "The resistivity times λ is 33.2 × 10⁻¹⁶ Ω m² in the ab plane and 91000 along c, with a harmonic mean of 49.8. A product of over 999 isn't given as a value, since it is only rough, and the k-mesh's noise can make it far too low.", "A plasma frequency under 0.2 eV may be mostly the k-mesh's noise.", "The remaining notes are on the crystal's structure and ground state.", "The ground state's Fermi level lies about 1.4 eV above a gap of about 3.1 eV, with 1 electron between them for every 12 atoms."]}, "run_times": {"this_property": ["r²SCAN single point with band energies (12 atoms, 256 k-points, bands at 51 k-points): 24 s on 4 vCPUs (Intel Xeon).", "r²SCAN single point with band energies, 4 runs (12 atoms, 256 k-points): from 10 s (bands at 106 k-points) to 24 s (bands at 273 k-points) on 16 vCPUs (Intel Xeon), summing to 73 s.", "BoltzTraP2, band interpolation and Boltzmann transport, 3 runs (12 atoms, 3 bands): from 3 s (106 irreducible k-points) to 4 s (51 irreducible k-points) on 4 vCPUs (AMD EPYC), summing to 10 s.", "Together these used 22 vCPU-minutes."]}}